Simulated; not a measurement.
{"material": "amorphous SiTiO₄ on Si", "family": "amorphous insulators on silicon, germanium and other cubic channels", "design": {"channel": "Si", "host": "Si", "guest": "Ti", "share": 0.5, "nitrogen": 0}, "what": "one cell of amorphous SiTiO₄", "formula": "Ti18O72Si18", "method": "Quenched from the melt with the learned potential PET-MAD, which also gave the vibrations, and relaxed with its cell in r²SCAN (our DFT code). The gap with vibrations is from one snapshot, so its difference from the gap at rest is noisy. A gap is at Γ. It passes over one filled level for every 20 anions, and up to as many empty ones that are spread over fewer than ten atoms. The optical permittivity is from r²SCAN in VASP.", "check_against_measurements": {"summary": "This method failed its check, against internal photoemission from one group on 12 channels and photoemission from seven groups on silicon. Between channels, a change in the insulator's conduction edge over the channel's valence edge was 0.68 eV off (root mean square), where 0.5 was allowed and predicting no change gives 0.70. A change of insulator was 0.69 eV off for electrons, against 0.64, and 0.87 for holes, against 0.92. Without silica, both were about twice as far off as predicting no change. Against internal photoemission, the conduction edges of insulators other than silica lay 0.5 eV too low on silicon, on average, and 0.5 eV too high on germanium. Barriers for holes were 0.7 eV too high on average, and Al₂O₃'s and HfO₂'s on silicon 0.9 to 2.3 eV too high. Nine of the alloy channels weren't compared, SiGe among them. The channel's gap, which the barrier for electrons subtracts, is unchecked, as are the density, the permittivity and the bonds.", "properties": {}}, "caveats": ["By our own rule, a cell is partly crystallised if its cations' strongest Bragg peak is over half a perfect crystal's. Glassy ones have 0.15 to 0.4 of it, and some lie between.", "The hybrid's gaps of these glasses can miss those of real films by about 2 eV either way. Silica's is 9.9 eV against a measured 8.9 (Afanas'ev and Stesmans, 2000)."], "quench_ps": 13.8, "partly_crystallised": false, "density_g_cm3": 2.476, "optical_permittivity_zz": 2.861, "gap_ev": {"r2scan": 4.051, "hse06": 5.19, "dielectric_dependent_pbe0": 7.117, "dielectric_dependent_pbe0_with_vibrations": 6.755}, "cations": {"Si": {"anions_around": 4.0, "median_bond_angstrom": 1.62}, "Ti": {"anions_around": 4.5, "median_bond_angstrom": 1.832}}, "largest_force_left_ev_angstrom": 0.042, "structure_from_learned_potential": {"lattice_angstrom": [[11.881, 0.0, 0.0], [0.0, 11.881, 0.0], [0.0, 0.0, 11.881]], "sites_fractional": [["Ti", 0.2138, 0.2459, 0.1596], ["Si", 0.722, 0.9736, 0.2848], ["Ti", 0.2128, 0.047, 0.0094], ["O", 0.1464, 0.6084, 0.4223], ["Si", 0.888, 0.0205, 0.671], ["O", 0.1074, 0.5796, 0.1799], ["Si", 0.6892, 0.5258, 0.9212], ["O", 0.1822, 0.9146, 0.5043], ["O", 0.5362, 0.5385, 0.2249], ["O", 0.0686, 0.2908, 0.134], ["O", 0.4661, 0.847, 0.9678], ["Ti", 0.3937, 0.3913, 0.5212], ["O", 0.4781, 0.3899, 0.6471], ["O", 0.2391, 0.8937, 0.9686], ["O", 0.8279, 0.8983, 0.6882], ["O", 0.6146, 0.2175, 0.7893], ["O", 0.1486, 0.082, 0.1319], ["O", 0.794, 0.5886, 0.8604], ["Si", 0.5783, 0.6836, 0.491], ["Ti", 0.3284, 0.7715, 0.9456], ["Si", 0.6559, 0.5035, 0.1707], ["Si", 0.5187, 0.2074, 0.3311], ["O", 0.8747, 0.2753, 0.2424], ["O", 0.3449, 0.1197, 0.5655], ["Ti", 0.7335, 0.2303, 0.187], ["O", 0.4331, 0.0909, 0.7751], ["O", 0.5324, 0.0097, 0.5877], ["Si", 0.5923, 0.8723, 0.9116], ["Ti", 0.2639, 0.1949, 0.4573], ["O", 0.0157, 0.9671, 0.3707], ["O", 0.5237, 0.1547, 0.9776], ["O", 0.88, 0.8241, 0.466], ["O", 0.3786, 0.7066, 0.8118], ["O", 0.6563, 0.8657, 0.0332], ["O", 0.6082, 0.7783, 0.8138], ["Ti", 0.0862, 0.4112, 0.6353], ["O", 0.7246, 0.3936, 0.9209], ["Ti", 0.2462, 0.5463, 0.1374], ["O", 0.4931, 0.2131, 0.1948], ["Ti", 0.5348, 0.9537, 0.4447], ["Ti", 0.8329, 0.5419, 0.7191], ["O", 0.1866, 0.5302, 0.6272], ["O", 0.4002, 0.8817, 0.4552], ["O", 0.2875, 0.6494, 0.0244], ["O", 0.2523, 0.2207, 0.3019], ["Ti", 0.5378, 0.8742, 0.1341], ["Ti", 0.6179, 0.331, 0.6841], ["O", 0.641, 0.2547, 0.56], ["O", 0.4845, 0.0815, 0.3734], ["O", 0.5746, 0.5455, 0.8466], ["O", 0.8081, 0.6688, 0.6365], ["Ti", 0.0361, 0.61, 0.3182], ["O", 0.3232, 0.1655, 0.0557], ["O", 0.9034, 0.604, 0.4027], ["O", 0.6804, 0.602, 0.4561], ["O", 0.9375, 0.0787, 0.782], ["O", 0.6531, 0.226, 0.3431], ["O", 0.6113, 0.9947, 0.8555], ["O", 0.0942, 0.2807, 0.7188], ["O", 0.7834, 0.2198, 0.0419], ["O", 0.1304, 0.1279, 0.4712], ["Si", 0.4526, 0.1343, 0.091], ["O", 0.4911, 0.684, 0.388], ["O", 0.6656, 0.3693, 0.1632], ["Si", 0.2981, 0.858, 0.5453], ["Ti", 0.0264, 0.1954, 0.8242], ["Si", 0.4565, 0.6417, 0.2631], ["O", 0.3505, 0.5304, 0.4835], ["O", 0.0092, 0.7598, 0.2898], ["O", 0.667, 0.5651, 0.0492], ["O", 0.5277, 0.6494, 0.6131], ["O", 0.3412, 0.9201, 0.6609], ["O", 0.0232, 0.3765, 0.5028], ["Si", 0.2385, 0.601, 0.5232], ["Ti", 0.7364, 0.1563, 0.4895], ["Si", 0.9621, 0.3615, 0.1728], ["O", 0.7532, 0.5542, 0.2518], ["O", 0.7888, 0.0967, 0.6195], ["O", 0.7151, 0.0738, 0.1959], ["O", 0.2776, 0.7256, 0.5623], ["O", 0.8331, 0.899, 0.2664], ["O", 0.3294, 0.5973, 0.2553], ["O", 0.4537, 0.0032, 0.1283], ["O", 0.4432, 0.2954, 0.4069], ["O", 0.6073, 0.8957, 0.2767], ["O", 0.2544, 0.3271, 0.5354], ["Si", 0.4125, 0.0381, 0.6506], ["Si", 0.0799, 0.0024, 0.4847], ["Si", 0.5481, 0.1162, 0.8486], ["Ti", 0.7846, 0.8032, 0.5784], ["O", 0.7917, 0.4191, 0.4293], ["O", 0.2646, 0.3927, 0.1284], ["O", 0.9721, 0.4848, 0.7049], ["O", 0.9262, 0.2918, 0.8868], ["O", 0.8942, 0.4127, 0.067], ["O", 0.4676, 0.7477, 0.1767], ["Si", 0.7822, 0.5485, 0.3847], ["Si", 0.9369, 0.8592, 0.3452], ["O", 0.9955, 0.0016, 0.5895], ["O", 0.7304, 0.436, 0.6845], ["Si", 0.8312, 0.3286, 0.9754], ["O", 0.704, 0.0138, 0.4171], ["Ti", 0.5164, 0.6641, 0.7662], ["Ti", 0.9165, 0.3405, 0.4019], ["O", 0.6338, 0.8102, 0.5091], ["O", 0.9866, 0.439, 0.2834], ["O", 0.135, 0.1266, 0.9058], ["O", 0.8715, 0.2006, 0.4451]]}, "structure_after_r2scan": {"lattice_angstrom": [[12.048, 0.136, -0.107], [0.136, 11.785, 0.02], [-0.107, 0.02, 11.9]], "sites_fractional": [["Ti", 0.2173, 0.2476, 0.1613], ["Si", 0.7202, 0.9706, 0.2861], ["Ti", 0.2155, 0.0472, 0.0107], ["O", 0.1452, 0.6048, 0.4228], ["Si", 0.8967, 0.0169, 0.6701], ["O", 0.1091, 0.5794, 0.1821], ["Si", 0.6834, 0.5233, 0.921], ["O", 0.188, 0.9249, 0.4922], ["O", 0.5346, 0.5351, 0.2244], ["O", 0.0715, 0.288, 0.135], ["O", 0.463, 0.8444, 0.9685], ["Ti", 0.3957, 0.3909, 0.5167], ["O", 0.4797, 0.3849, 0.6443], ["O", 0.2399, 0.8938, 0.9659], ["O", 0.8374, 0.8955, 0.6898], ["O", 0.613, 0.2131, 0.7877], ["O", 0.1566, 0.0778, 0.1349], ["O", 0.7847, 0.5887, 0.8624], ["Si", 0.5819, 0.6842, 0.4918], ["Ti", 0.3276, 0.7694, 0.945], ["Si", 0.6534, 0.5036, 0.1704], ["Si", 0.5232, 0.2116, 0.3285], ["O", 0.8802, 0.2703, 0.2424], ["O", 0.3427, 0.12, 0.5598], ["Ti", 0.7393, 0.2281, 0.1878], ["O", 0.43, 0.0939, 0.7713], ["O", 0.531, 0.0096, 0.589], ["Si", 0.5865, 0.8678, 0.914], ["Ti", 0.2523, 0.1947, 0.4579], ["O", 0.0082, 0.9691, 0.3714], ["O", 0.5176, 0.159, 0.9742], ["O", 0.8818, 0.822, 0.4685], ["O", 0.3771, 0.7064, 0.8111], ["O", 0.6513, 0.8596, 0.0358], ["O", 0.6039, 0.7733, 0.817], ["Ti", 0.0802, 0.4201, 0.642], ["O", 0.7233, 0.3907, 0.9226], ["Ti", 0.2468, 0.5486, 0.1413], ["O", 0.4933, 0.2163, 0.1926], ["Ti", 0.5353, 0.9548, 0.4462], ["Ti", 0.8264, 0.5421, 0.7231], ["O", 0.1834, 0.534, 0.6296], ["O", 0.4027, 0.8826, 0.4533], ["O", 0.2889, 0.6484, 0.0269], ["O", 0.2577, 0.218, 0.3039], ["Ti", 0.536, 0.872, 0.1355], ["Ti", 0.6185, 0.3281, 0.6826], ["O", 0.6457, 0.2537, 0.5587], ["O", 0.4907, 0.0858, 0.3734], ["O", 0.5699, 0.5404, 0.8445], ["O", 0.8039, 0.6689, 0.6368], ["Ti", 0.0357, 0.6083, 0.3183], ["O", 0.3222, 0.169, 0.0561], ["O", 0.9028, 0.6027, 0.3989], ["O", 0.6849, 0.6034, 0.4572], ["O", 0.9465, 0.0787, 0.7795], ["O", 0.6568, 0.2253, 0.341], ["O", 0.6029, 0.9914, 0.8587], ["O", 0.0955, 0.2867, 0.7223], ["O", 0.7874, 0.2159, 0.0433], ["O", 0.1171, 0.1361, 0.4696], ["Si", 0.4521, 0.138, 0.089], ["O", 0.494, 0.6815, 0.3889], ["O", 0.6703, 0.3685, 0.164], ["Si", 0.2995, 0.8615, 0.539], ["Ti", 0.0276, 0.1987, 0.8242], ["Si", 0.4566, 0.6399, 0.2647], ["O", 0.3497, 0.5338, 0.4896], ["O", 0.0099, 0.7599, 0.2921], ["O", 0.6593, 0.5638, 0.0478], ["O", 0.5308, 0.6504, 0.612], ["O", 0.3416, 0.9212, 0.6565], ["O", 0.0186, 0.3821, 0.5096], ["Si", 0.2361, 0.6024, 0.5254], ["Ti", 0.7409, 0.1561, 0.4868], ["Si", 0.964, 0.3567, 0.1741], ["O", 0.7485, 0.5588, 0.2499], ["O", 0.7971, 0.0934, 0.6155], ["O", 0.7157, 0.072, 0.1967], ["O", 0.2729, 0.7299, 0.5583], ["O", 0.8296, 0.893, 0.2679], ["O", 0.3308, 0.5978, 0.2589], ["O", 0.4556, 0.0057, 0.1259], ["O", 0.4539, 0.3069, 0.4], ["O", 0.6071, 0.8953, 0.2765], ["O", 0.2573, 0.3301, 0.5278], ["Si", 0.4114, 0.0387, 0.6476], ["Si", 0.0779, 0.0057, 0.4818], ["Si", 0.5432, 0.1163, 0.8473], ["Ti", 0.7861, 0.8058, 0.5787], ["O", 0.7926, 0.4178, 0.4227], ["O", 0.2652, 0.3928, 0.1321], ["O", 0.9683, 0.4917, 0.7141], ["O", 0.9231, 0.2919, 0.8858], ["O", 0.894, 0.4092, 0.0684], ["O", 0.4656, 0.7468, 0.1787], ["Si", 0.7825, 0.5501, 0.3819], ["Si", 0.9348, 0.8579, 0.3479], ["O", 0.0032, 0.995, 0.5911], ["O", 0.7288, 0.4346, 0.6862], ["Si", 0.8312, 0.3256, 0.9767], ["O", 0.7059, 0.0112, 0.4182], ["Ti", 0.5128, 0.6626, 0.7647], ["Ti", 0.9188, 0.3399, 0.4032], ["O", 0.6344, 0.8121, 0.5087], ["O", 0.9884, 0.4354, 0.2838], ["O", 0.1353, 0.1336, 0.9114], ["O", 0.8742, 0.2001, 0.4444]]}, "run_times": ["r²SCAN and HSE06 on the channel's crystal in our DFT code (8 atoms): 26 s on 16 vCPUs (Intel Xeon).", "melt, quench and vibrations of the glass with PET-MAD, 6 runs (108 atoms): 1,523 to 1,794 s each on 4 vCPUs (AMD EPYC).", "r²SCAN relaxation of the glass in our DFT code, 6 runs (108 atoms): 120 to 545 s each on 16 vCPUs (AMD EPYC, Intel Xeon).", "levels of the glass in our DFT code, once with HSE06 and twice with dielectric-dependent PBE0, 6 runs (108 atoms): 301 to 599 s each on 16 vCPUs (AMD EPYC, Intel Xeon).", "melt and quench of the insulator on the channel with PET-MAD, 10 runs (224 atoms): 562 to 3,390 s each on 16 vCPUs (AMD EPYC, Intel Xeon).", "r²SCAN relaxation of the stack in our DFT code, 10 runs (224 atoms): 168 to 427 s each on 16 vCPUs (AMD EPYC, Intel Xeon)."]}